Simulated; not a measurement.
{"formula": "C", "space_group": "Fd-3m", "property": "relaxed structure and ground state", "method": {"name": "revPBE", "program": "dft", "in_general": "The crystal is relaxed with density functional theory in a plane-wave PAW code, using revPBE, a GGA functional, with spin. DFT starts from a learned potential's guess (PET-MAD or PET-OMat) where that lies near the starting structure, and from the starting structure too where the guess goes far. A few collinear magnetic orders are tried wherever a moment survives, and the relaxation keeps the starting symmetry unless such an order lowers it. All this is at 0 K, for perfectly ordered crystals, without zero-point energy, spin–orbit coupling, a Hubbard U or long-range dispersion forces."}, "structure": {"origin_choice": 2, "cell": {"a": 3.584}, "sites": [["C", "8a", 0.125, 0.125, 0.125]], "relaxed_in": "revPBE", "starting_structure": "a measured one from the Crystallography Open Database", "before_relaxation": {"space_group": "Fd-3m", "origin_choice": 2, "cell": {"a": 3.567}, "sites": [["C", "8a", 0.125, 0.125, 0.125]]}}, "values": {"volume_Å3_per_atom": 5.76, "density_g_per_cm3": 3.46, "formation_energy_eV_per_atom": 0.191, "band_gap_eV": 4.1, "least_direct_gap_eV": 5.56, "magnetic_order": "none"}, "measured": ["Measured at 293 K: a = 3.567 Å (Houben et al., Journal of Applied Crystallography, 2023; COD 2300702). The relaxed volume is 1.4% larger."], "notes_on_the_results": {"notes": ["Relaxed C: space group Fd-3m, 2 atoms in the primitive cell, 5.76 Å³ per atom, 3.46 g/cm³", "Neighbours: C has 4 C at 1.55 Å.", "Formation energy: 0.191 eV per atom, from graphite (space group P6_3/mmc).", "Magnetism: no moments survive from a start with parallel spins.", "Band gap (revPBE): 4.10 eV, indirect, from Γ to a point near k = (0.72, 0, 0). The least direct gap is 5.56 eV, at Γ. Here k is in the reciprocal axes of the conventional cell."]}, "run_times": {"this_calculation": ["revPBE single point, 2 runs (2 atoms): 1 s (9×9×9 k-mesh, spin-polarised) and 1 s (15×15×15 k-mesh) on 4 vCPUs (Intel Xeon).", "revPBE relaxation (2 atoms, 9×9×9 k-mesh, 5 steps): 6 s on 4 vCPUs (Intel Xeon).", "revPBE single point with band energies, 2 runs (2 atoms, 9×9×9 k-mesh): 1 s (bands at 8 k-points) and 2 s (bands at 146 k-points) on 4 vCPUs (Intel Xeon).", "Together these used 44 vCPU-seconds."]}}